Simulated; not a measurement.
{"formula": "AgPdCrO4", "space_group": "Imma", "property": "lattice thermal conductivity", "of": {"temperature_K": 300}, "method": {"name": "the phonons' Boltzmann equation with three-phonon, four-phonon and isotope scattering but none by spins, and wave-like tunnelling between branches, on forces from r²SCAN+U", "program": "The DFT code, phono3py 4.13 and FourPhonon 1.3, with our own scripts for the force constants", "known_error": "In our test of r²SCAN near 300 K on 44 crystals that are bonded in three dimensions, it lay typically 13% above single crystals' measured values and 50% above polycrystals', and one in ten was off by a factor of 2. None of those was a metal or a magnet, or held hydrogen."}, "notes": ["The crystal is taken as perfectly ordered, and any mixing of its elements on one kind of site, as in a solid solution, would usually lower the conductivity, and greatly if their masses differ widely.", "The conductivity is a mean over directions, for the perfect lattice as it is at 0 K, whether or not that survives to this temperature.", "The force constants were fitted to the forces in 50 randomly displaced supercells, with Born charges found by perturbation theory with PBEsol+U, on the crystal as relaxed in that, with a U of 2.8 eV on Cr.", "The forces are those of the antiferromagnetic state that was calculated, at 0 K. Heat that the spins carry is left out, and so is their scattering of phonons. That scattering would lower the lattice's part, above all where the spins are disordered. In our test at 300 K, MnF₂, MnO and MnTe, and NiO and Fe₂O₃ with a U, came out at 0.7 to 1.4 times their measured conductivities, but Cr₂O₃ at 3.4 times.", "The strongest bonds set the cubic forces' share, which says little of a loosely held atom.", "The carriers' medians are weighted by the heat that each mode carries, and that of the free path needn't be the product of the other two. These medians follow whichever modes still carry the heat, so more scattering can raise them.", "Branches are counted from the lowest at each wavevector.", "The phonons' mesh has 630 wavevectors, and a listed mode's share of the heat is that of all its equivalent wavevectors together. The modes nearest Γ also stand for the longer waves that the mesh misses, so their shares, and those of the lowest frequencies, depend on the mesh.", "Tunnelling between branches is in the conductivity, and is left out of the shares of the heat and of the medians.", "The heat capacity and the diffusivity too are the vibrations' alone.", "Wavevectors q are in the reciprocal axes of the conventional cell.", "The remaining notes are on the crystal's structure and ground state.", "In our tests on oxides, the gap in r²SCAN with a U missed measured ones by 0.5 eV on average, and was about as often too wide as too narrow.", "r²SCAN+U can choose the wrong magnetic order, or give one to a crystal that really has none."], "structure": {"cell": {"a": 6.046, "b": 6.339, "c": 8.677}, "sites": [["Ag", "4e", 0, 0.25, 0.6401], ["Pd", "4a", 0, 0, 0], ["Cr", "4c", 0.25, 0.25, 0.25], ["O", "8h", 0, 0.0469, 0.2324], ["O", "8i", 0.2133, 0.25, 0.0203]], "relaxed_in": "r²SCAN+U (U = 1 eV on Cr)", "starting_structure": "a calculated one from the Alexandria database"}, "values": {"conductivity_W_per_m_K": 6.6, "conductivity_by_axis_W_per_m_K": {"a": 6.6, "b": 7.4, "c": 5.8}, "isotopically_pure_conductivity_W_per_m_K": 6.7, "conductivity_in_100_nm_grains_W_per_m_K": 4.8, "conductivity_by_axis_within_one_100_nm_grain_W_per_m_K": {"a": 4.9, "b": 5.5, "c": 4.0}, "frequency_below_which_heat_is_carried_in_100_nm_grains_cm-1": {"50%": 161, "90%": 319}, "percent_of_heat_by_the_lowest_three_branches_in_100_nm_grains": 39, "lattice_thermal_diffusivity_mm2_per_s": 2.5, "isochoric_heat_capacity_MJ_per_m3_K": 2.67, "heat_carriers": {"median_free_path_nm": 12, "median_speed_km_per_s": 2.3, "median_lifetime_ps": 6.5, "percent_of_heat_capacity_that_carries_half_the_heat": 3.1}, "frequency_below_which_heat_is_carried_cm-1": {"50%": 69, "90%": 290}, "percent_of_heat_by_frequency_cm-1": {"0 to 50": 34, "50 to 100": 20, "100 to 150": 5, "150 to 200": 11, "200 to 250": 12, "250 to 300": 8, "300 to 350": 3, "350 to 400": 2, "over 400": 4}, "percent_of_heat_by_branch": {"1": 16, "2": 19, "3": 19, "4": 1, "5": 1, "6": 0, "7 to 42": 45}, "modes_that_carry_the_most_heat": [{"branch": 3, "at": "q = (0, 0, 1/5)", "equivalent_wavevectors": 2, "frequency_cm-1": 42, "speed_km_per_s": 5.2, "lifetime_ps": 49, "percent_of_heat": 3.4}, {"branch": 3, "at": "q = (1/9, 0, 0)", "equivalent_wavevectors": 2, "frequency_cm-1": 33, "speed_km_per_s": 5.1, "lifetime_ps": 68, "percent_of_heat": 3.3}, {"branch": 3, "at": "q = (1/9, 1/7, 0)", "equivalent_wavevectors": 4, "frequency_cm-1": 54, "speed_km_per_s": 5.3, "lifetime_ps": 25, "percent_of_heat": 2.7}, {"branch": 3, "at": "q = (0, 1/7, 0)", "equivalent_wavevectors": 2, "frequency_cm-1": 46, "speed_km_per_s": 5.7, "lifetime_ps": 33, "percent_of_heat": 2.6}, {"branch": 2, "at": "q = (0, 0, 1/5)", "equivalent_wavevectors": 2, "frequency_cm-1": 22, "speed_km_per_s": 2.7, "lifetime_ps": 85, "percent_of_heat": 1.6}, {"branch": 2, "at": "q = (0, 1/7, 0)", "equivalent_wavevectors": 2, "frequency_cm-1": 22, "speed_km_per_s": 2.8, "lifetime_ps": 76, "percent_of_heat": 1.5}, {"branch": 3, "at": "q = (1/9, 0, 1/5)", "equivalent_wavevectors": 4, "frequency_cm-1": 51, "speed_km_per_s": 4.4, "lifetime_ps": 19, "percent_of_heat": 1.5}, {"branch": 3, "at": "q = (0, 1/7, 1/5)", "equivalent_wavevectors": 4, "frequency_cm-1": 62, "speed_km_per_s": 5.0, "lifetime_ps": 14, "percent_of_heat": 1.4}], "heat_capacity_weighted_anharmonic_linewidth_percent_of_frequency": 1.2, "cubic_forces_at_classical_thermal_displacements_percent_of_harmonic": 15, "four_phonon_percent_of_heat_carrying_phonons_scattering": 6, "tunnelling_percent_of_conductivity": 4}, "ground_state": {"method": "r²SCAN+U", "program": "dft", "energy_above_hull_meV_per_atom": 46, "magnetic_order": "antiferromagnetic"}, "notes_on_the_results": {"notes": ["The conductivity would be 6% higher without four-phonon scattering, and unchanged in the relaxation-time approximation.", "Our own correction for the longest sound waves, which phono3py's mesh samples poorly, gives 11% of the conductivity.", "The grains' walls are taken to scatter every phonon. The conductivity in grains includes 0.26 W/(m K) of tunnelling, which was calculated again with the walls' scattering added to the modes' widths. The values by axis within one grain include tunnelling.", "Tunnelling isn't calculated again for the mean values without four-phonon scattering and with one isotope of each element, but is held at 0.25 W/(m K).", "By the fitted force constants, the lowest optical mode at Γ is 88 cm⁻¹, moving the atoms mostly along a, with 99% of its kinetic energy on Ag; and the lowest mode of the waves that double the cell, at q = (0, 1/2, 1/2), is 49 cm⁻¹, moving the atoms mostly along a, with 57% of its kinetic energy on Ag, 16% on Pd, 14% on O and 13% on Cr. A mode can be low because its atoms are heavy, so these shares needn't show which atom is held most loosely.", "A separate calculation of its harmonic spectrum, by frozen waves, found no imaginary mode at its own wavevectors."]}, "run_times": {"this_property": ["Drawing of randomly displaced supercells: 3 s on 4 vCPUs (AMD EPYC).", "r²SCAN+U single point, 54 runs (spin-polarised): from 34 s (84 atoms, 2×2×2 k-mesh) to 2.8 min (140 atoms, 12 k-points) on 16 vCPUs (AMD EPYC), summing to 63 min.", "PBEsol+U single point (28 atoms, 36 k-points, spin-polarised): 28 s on 4 vCPUs (AMD EPYC).", "PBEsol+U single point, 2 runs (28 atoms, spin-polarised): 19 s (120 k-points) and 34 s (192 k-points) on 16 vCPUs (AMD EPYC).", "PBEsol+U relaxation (28 atoms, 72 k-points, spin-polarised, 5 steps): 22 s on 16 vCPUs (AMD EPYC).", "PBEsol+U single point with band energies, 3 runs (28 atoms, 120 k-points, spin-polarised): from 19 s (bands at 18 k-points) to 33 s (bands at 103 k-points) on 16 vCPUs (AMD EPYC), summing to 72 s.", "PBEsol+U DFPT permittivity and Born charges with their ground state (28 atoms, 120 k-points, further k-points of its own for the field's response, spin-polarised): 3.0 min on 16 vCPUs (AMD EPYC).", "phono3py and FourPhonon, phonon Boltzmann transport with three-phonon scattering and randomly sampled four-phonon processes, after a fit of force constants to given forces (14 atoms, 630 three-phonon q-points): 4.0 min on 16 vCPUs (AMD EPYC).", "Together these used 19 vCPU-hours."]}}